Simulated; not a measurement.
{"formula": "Sb2Te3", "space_group": "R-3m", "property": "the optical frequencies, with the atoms that move in each", "method": {"name": "lattice dynamics at Γ, starting from the crystal as relaxed in PBE0", "program": "our DFT code", "run_in": "PBE0", "as_run": ["Our DFT code calculated the vibrations at Γ by perturbation theory in PBE0, for the relaxed crystal. The force constants come from a coarser k-mesh than usual, and are corrected by the change that r²SCAN shows between the two."], "in_general": "The harmonic frequencies at the zone centre of the primitive cell are calculated in the ground state's own method and magnetic order, for a metal or an insulator. They leave out the longitudinal shift, anharmonicity and the rest of the zone, so they can't show that a crystal is stable. Against 15 or more crystals' measurements, r²SCAN's and HSE06's highest frequency was typically 2 or 3% off, more if soft. Our DFT code gives the force constants, or VASP the forces on displaced atoms, from which our own scripts take them. The scripts impose the crystal's symmetry and the acoustic sum rule, and find the modes."}, "notes": ["Our DFT code calculated the vibrations at Γ by perturbation theory in PBE0, for the relaxed crystal. The force constants come from a coarser k-mesh than usual, and are corrected by the change that r²SCAN shows between the two."], "structure": {"cell": {"a": 4.268, "c": 32.464}, "sites": [["Sb", "6c", 0, 0, 0.3944], ["Te", "3a", 0, 0, 0], ["Te", "6c", 0, 0, 0.2206]], "relaxed_in": "PBE0", "starting_structure": "a measured one from the Crystallography Open Database"}, "values": {"lowest_optical_vibration_at_Γ_in_cm⁻¹": 46, "highest_vibration_at_Γ_without_the_longitudinal_shift_in_cm⁻¹": 180}, "notes_on_the_results": {"notes": ["Optical vibrations at Γ in cm⁻¹, each with the element that has the largest share of its kinetic energy: 46 (×2, 58% Sb), 47 (×2, 60% Sb), 66 (64% Te), 107 (×2, 99% Te), 115 (×2, 58% Te), 116 (99% Te), 167 (60% Sb), 180 (64% Sb). In a polar crystal these are the transverse frequencies.", "Each element's frequency in cm⁻¹, if one of its atoms moved in every primitive cell, all in step, with the other atoms held, as a root mean square over sites and directions: Sb 97 and Te 95. The root mean square of all the frequencies at Γ, with the three acoustic ones as zero, is 95 cm⁻¹."]}, "run_times": {"this_calculation": ["Our DFT code, PBE0 DFPT Γ-point phonons with their ground state (5 atoms, 121 k-points): 24 min on 32 vCPUs (Intel Xeon).", "Our DFT code, r²SCAN DFPT Γ-point phonons with their ground state, 2 runs (5 atoms): 3.6 min (121 k-points) and 10 min (338 k-points) on 16 vCPUs (Intel Xeon).", "Together these used 17 vCPU-hours."]}}